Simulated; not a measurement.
{"formula": "KBaGdWO6", "space_group": "F-43m", "property": "Bader charges", "method": {"name": "r²SCAN, with Bader's analysis of the density", "program": "our DFT code", "known_error": "In our tests on over 100 crystals, our DFT code's and VASP's mean charges of an element differed by 0.01 e in the median, and by about 0.3 e at most, in perchlorates, where our DFT code's match a calculation with all the electrons."}, "notes": ["A Bader charge is not an oxidation state: in a salt it's usually smaller, and in an alloy it also counts how the atoms share the space.", "Our own script averages the atoms' charges, and gives any maximum of the density on a bond between two like atoms of a non-metal or metalloid to those atoms.", "The values leave out spin–orbit coupling.", "The remaining notes are on the crystal's structure and ground state.", "The gap in r²SCAN is typically 20 to 30% too narrow, by our tests.", "r²SCAN can choose the wrong magnetic order, or give one to a crystal that really has none."], "caution": "The crystal's structure or ground state is in some doubt; see the notes after the results.", "values": {"mean_charges_e": {"K": 0.85, "Ba": 1.61, "Gd": 2.15, "W": 3.16, "O": -1.3}, "mean_basin_volumes_Å3": {"K": 17.6, "Ba": 23.1, "Gd": 14.0, "W": 8.5, "O": 14.2}}, "structure": {"cell": {"a": 8.402}, "sites": [["K", "4a", 0, 0, 0], ["Ba", "4b", 0.5, 0.5, 0.5], ["Gd", "4c", 0.25, 0.25, 0.25], ["W", "4d", 0.75, 0.75, 0.75], ["O", "24g", 0.5209, 0.25, 0.25]], "relaxed_in": "r²SCAN", "starting_structure": "a calculated one from the Materials Project"}, "ground_state": {"method": "r²SCAN", "program": "our DFT code", "energy_above_hull_meV_per_atom": 1, "magnetic_order": "ferromagnetic", "kind_of_order_is_decided_in_this_method": false}, "notes_on_the_results": {"notes": ["The remaining notes are on the crystal's structure and ground state.", "The magnetic order is undecided, since the lowest states are too close to rank with confidence.", "The gap depends on the order: in r²SCAN and on the same k-points, another state, with opposed spins and no net moment, has a gap that is 0.08 eV wider."]}, "run_times": {"this_property": ["Our DFT code, r²SCAN single point with Bader charges (10 atoms, 8×8×8 k-mesh, spin-polarised): 98 s on 4 vCPUs (Intel Xeon)."]}}